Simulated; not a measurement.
{"formula": "Al2SnO4", "space_group": "Ama2", "property": "relaxed structure and formation energy", "method": {"name": "r²SCAN", "program": "dft", "known_error": "On oxides and halides in our tests, it missed measured formation enthalpies by 0.07 eV per atom and volumes by 1% on average. Its competing phases and elements may have used one too. Put on one zero, their energies agreed within 0.13 meV per atom in nine of ten, but about one magnetic run in fifty ended in another state."}, "notes": ["A learned potential took the relaxation's first steps, and DFT finished it. No distortion of lower symmetry was looked for, except any that an order of spins or orbitals brings, so the crystal may be unstable against one.", "The values with spin–orbit coupling rest on a further run, with no atom moved. All the others leave it out.", "The hull is built from a list of measured and predicted phases of these elements, in the same method. Most of those were relaxed by a learned potential and then loosely by DFT, which in a few left the potential's cell as it was.", "A label such as O1 counts that element's sites, in the structure's order.", "The formation energy is relative to fcc Al, grey Sn and O₂ molecules.", "Our list of phases has no other structure of this formula, so none was compared.", "The gap in r²SCAN is typically 20 to 30% too narrow, by our tests."], "structure": {"cell": {"a": 8.311, "b": 9.404, "c": 5.036}, "sites": [["Al", "8c", 0.0533, 0.1704, 0], ["Sn", "4b", 0.25, 0.051, 0.4803], ["O", "4a", 0, 0, 0.0947], ["O", "4b", 0.25, 0.1839, 0.1405], ["O", "8c", 0.0666, 0.1977, 0.6534]], "relaxed_in": "r²SCAN", "before_relaxation": {"source": "a calculated one, made by putting other elements into a structure from the Materials Project or the Crystallography Open Database and relaxing it with the learned potential PET-OMat", "space_group": "Ama2", "cell": {"a": 8.445, "b": 9.45, "c": 5.104}, "sites": [["Al", "8c", 0.0539, 0.1706, 0], ["Sn", "4b", 0.25, 0.0494, 0.4771], ["O", "4a", 0, 0, 0.097], ["O", "4b", 0.25, 0.185, 0.1358], ["O", "8c", 0.0641, 0.1969, 0.6547]]}}, "values": {"formation_energy_eV_per_atom": -2.682, "energy_above_hull_meV_per_atom": 82, "cohesive_energy_eV_per_atom": 5.8, "band_gap_eV": 4.06, "gap_is_direct": false, "least_direct_gap_eV": 4.08, "density_g_per_cm3": 3.99, "volume_Å3_per_atom": 14.05, "magnetic_order": "none", "formation_energy_with_spin_orbit_eV_per_atom": -2.678, "band_gap_with_spin_orbit_eV": 4.04, "least_direct_gap_with_spin_orbit_eV": 4.06, "dimensions_of_bonding": 3, "is_polar": true, "nearest_neighbours_Å": {"Al–O": 1.73, "Sn–O": 2.12}, "neighbours": {"Al": "4 O (1 at 1.73, 2 at 1.77 and 1 at 1.79 Å) [AlO₄ tetrahedron, angles 101 to 115°]", "Sn": "5 O (1 at 2.12, 2 at 2.23 and 2 at 2.88 Å) [SnO₃ trigonal pyramid]", "O1": "2 Al at 1.73 Å (148° apart) and 2 Sn at 2.88 Å", "O2": "2 Al at 1.79 Å (133° apart) and 1 Sn at 2.12 Å", "O3": "2 Al at 1.77 Å (120° apart) and 1 Sn at 2.23 Å"}, "shortest_distances_of_other_pairs_Å": {"Al–Al": 3.06, "Al–Sn": 3.13}, "lowest_mixture_of_other_formulas": [{"formula": "Al2O3", "space_group": "R-3c", "share_of_atoms": 0.714, "formation_energy_eV_per_atom": -3.308, "structure_is_from": "the Materials Project"}, {"formula": "SnO2", "space_group": "P4_2/mnm", "share_of_atoms": 0.214, "formation_energy_eV_per_atom": -1.869, "structure_is_from": "the Materials Project"}, {"formula": "Sn", "share_of_atoms": 0.071}], "energy_above_that_mixture_meV_per_atom": 82}, "notes_on_the_results": {"notes": ["Through its 4 O, Al shares an edge with 1 Sn, and corners with 4 Al (Al–O–Al 120 to 148°) and 3 Sn. Through its 5 O, Sn shares edges with 2 Al, and corners with 6 Al and 2 Sn (Sn–O–Sn 95°).", "The relaxed crystal is itself among the listed phases, one built by analogy.", "No moments survive from a start with parallel spins.", "The band gap is indirect, from the zone-boundary point k = (0, 0.5, 0.5) to Γ. The least direct gap lies at the zone-boundary point k = (0, 0.5, 0.5). Here k is in the reciprocal axes of the conventional cell."]}, "run_times": {"relaxation_and_ground_state": ["r²SCAN single point, 3 runs (14 atoms): from 9 s (240 k-points) to 16 s (48 k-points, spin-polarised) on 4 vCPUs, summing to 36 s.", "r²SCAN relaxation (14 atoms, 48 k-points, 4 steps): 7 s on 4 vCPUs (AMD EPYC 9R05).", "r²SCAN single point with band energies, 2 runs (14 atoms, 48 k-points): 12 s (bands at 12 k-points) and 25 s (bands at 84 k-points) on 4 vCPUs (Intel Xeon 6975P-C).", "r²SCAN+SOC single point with band energies (14 atoms, 32 k-points, bands at 10 k-points): 18 s on 4 vCPUs (AMD EPYC 9R45).", "Together these used 6.5 vCPU-minutes."]}}